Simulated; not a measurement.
{"formula": "PtHg2", "space_group": "P4/mmm", "property": "surface energy and work function", "of": {"face": "(1 0 0)", "termination": "half a plane of Hg, with PtHg at 2.38 Å beneath it as cut"}, "method": {"name": "r²SCAN on a slab", "program": "dft", "known_error": "In our r²SCAN tests, work functions were 0.2 eV too low on average and up to 0.7 (37 faces of 16 crystals), and five elements' mean surface energies within 21% of measurement; compounds' are untested."}, "notes": ["The surface stress is rough: in our test on one face of a metal, it went from 0.8 to 1.9 N/m with the mesh and the thickness.", "The cut leaves half of one plane on each side, and a face that ends in a whole plane can have very different values.", "The cut breaks 14.2 Hg–Hg (3.37 Å) and 14.2 Pt–Hg (2.80 Å) bonds per nm², for the two new faces together.", "The slab is bare and stoichiometric. A learned potential (PET-OMat) chose its cut and starting positions, from which r²SCAN relaxed it. A reconstruction may have been missed, and no other thickness was tried.", "The values leave out spin–orbit coupling."], "structure": {"cell": {"a": 4.766, "c": 2.951}, "sites": [["Pt", "1a", 0, 0, 0], ["Hg", "2e", 0, 0.5, 0.5]], "relaxed_in": "r²SCAN", "starting_structure": "a measured one from the Crystallography Open Database", "slab": {"atoms": 18, "thickness_A": 14.3, "surface_cell": {"a": 2.95, "b": 9.53, "gamma": 90.0}}}, "values": {"surface_energy_J_per_m2": 0.64, "work_function_eV": 4.36, "tensile_surface_stress_averaged_over_directions_N_per_m": 1.3, "outer_atoms_move_out_from_slab_middle_A": {"Hg": 0.2}}, "ground_state": {"method": "r²SCAN", "program": "dft", "energy_above_hull_meV_per_atom": 19, "magnetic_order": "none"}, "notes_on_the_results": {"notes": ["Another cut of this face gives 0.66 J/m², as the mean of its two sides."]}, "run_times": {"this_property": ["The learned potential PET-OMat, first guess at the structure, which DFT may not use (3 atoms): 8 s on 4 vCPUs (AMD EPYC).", "The learned potential PET-OMat, screening and relaxations of candidate slabs, 3 runs (at most 112 atoms): from 40 s (1 face) to 2.6 min (13 faces) on 16 vCPUs, summing to 4.1 min.", "r²SCAN relaxation in a fixed cell, 4 runs (cell with vacuum): from 14 s (9 atoms, 104 k-points, 4 steps) to 33 s (21 atoms, 49 k-points, 6 steps) on 16 vCPUs (AMD EPYC), summing to 97 s.", "r²SCAN single point, 4 runs: from 27 s (3 atoms, 3,000 k-points) to 63 s (9 atoms, 228 k-points, cell with vacuum) on 4 vCPUs (AMD EPYC), summing to 2.7 min.", "r²SCAN single point, 4 runs: from 12 s (6 atoms, 1,596 k-points) to 36 s (15 atoms, 171 k-points, cell with vacuum) on 16 vCPUs (AMD EPYC), summing to 94 s.", "Together these used 2.1 vCPU-hours.", "These runs were for 4 cuts of its faces together."]}}